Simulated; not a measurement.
{"formula": "Lu2WO6", "space_group": "P2_12_12_1", "property": "point defect", "of": {"defect": "Zr on Lu's site", "site": ["Lu", "4a", 0.0147, 0.1038, 0.4674]}, "method": {"name": "r²SCAN supercell at one k-point, searched from several starting structures in PBEsol, corrected for its size, and set against HSE06's band edges", "program": "VASP 6.6.1, with our DFT code for the band edges and the permittivity, and pydefect 0.10.1 for the correction"}, "notes": ["Charges from +1 to −1 were calculated, in a supercell of 72 atoms whose images lie 10.3 Å apart. There, at one mean-value k-point, away from Γ, VASP relaxed eleven defect structures with PBEsol, and then, with r²SCAN, the best at each charge that the defect held. A relaxation stops, often at its first step in the second functional, once it is predicted to gain under 4 meV more in the first or 8 meV in the second, and that gain is counted. One that runs out of steps may have up to 50 meV left. The size correction (after Kumagai and Oba) uses a static permittivity of 17.1 to 19.3 by axis. Of two sites it is on the one that is lowest at a charge of +1, by 0.26 eV in PBEsol. Its other charges were started only there, and on another site its levels may differ.", "Only the nearest neighbours are listed, so longer bonds may be left out. In such a compound of W, HSE06's gap may be too wide as well as too narrow, and the levels' depths err with it. The edges' error also passes into the formation energies of charged states, and of those with a shallow or localised carrier.", "The remaining notes are on the crystal's structure and ground state.", "In a wide-gap oxide of Ti, V, Nb, Ta, Mo or W, the gap in r²SCAN is typically 0 to 15% below the measured edge of absorption, by our tests.", "With spin–orbit coupling a gap in r²SCAN is usually too narrow, so it needn't be nearer the real one than the gap without."], "caution": "Some of these results are doubtful; see the notes after them.", "values": {"host_band_gap_eV": 4.97, "stable_charges": [1, 0], "further_charges_may_be_stable": true, "transition_levels": [{"charges": "+1/0", "above_valence_band_eV": 3.88, "below_conduction_band_eV": 1.09, "kind": "electron localised at the defect"}], "formation_energy_with_fermi_level_at_valence_band_top_eV": {"+1": -3.37, "0": 0.51}, "formation_energy_with_fermi_level_in_mid_gap_eV": -0.88, "growth_for_these_energies": {"favours_the_defect": "most", "chemical_potentials_from_elements_at_0_K_eV": {"Zr": -5.03, "Lu": -5.31}, "in_equilibrium_with": ["solid WO₂ from the Materials Project", "solid ZrO₂ from the Materials Project"]}, "unpaired_electrons": {"+1": 0, "0": 1}, "capture_of_a_carrier": {"charge_before": 0, "captures": "hole", "zero_phonon_line_eV": 3.88, "relaxation_energy_eV": 0.88, "mean_phonon_energy_meV": 76, "huang_rhys_factor": 11.6, "classical_barrier_to_nonradiative_capture_eV": 2.56, "emission_peak_if_radiative_eV": 3.0, "emission_width_at_300_K_eV": 0.64}}, "structure": {"cell": {"a": 5.135, "b": 8.94, "c": 9.753}, "sites": [["Lu", "4a", 0.0147, 0.1038, 0.4674], ["Lu", "4a", 0.04, 0.2194, 0.8736], ["W", "4a", 0.0376, 0.4948, 0.3448], ["O", "4a", 0.09, 0.8421, 0.032], ["O", "4a", 0.1778, 0.6381, 0.8182], ["O", "4a", 0.1776, 0.9543, 0.302], ["O", "4a", 0.1975, 0.6412, 0.2345], ["O", "4a", 0.2345, 0.1155, 0.0699], ["O", "4a", 0.2468, 0.5896, 0.4955]], "relaxed_in": "r²SCAN", "starting_structure": "a calculated one from the Alexandria database"}, "ground_state": {"method": "r²SCAN", "program": "our DFT code", "energy_above_hull_meV_per_atom": 25, "magnetic_order": "none"}, "notes_on_the_results": {"notes": ["Aligned by the mean electrostatic potential, HSE06's valence-band top lies 0.78 eV below r²SCAN's, and its conduction-band bottom 0.45 eV above r²SCAN's, whose gap is 3.73 eV with the supercell's settings. These values leave out spin–orbit coupling, which narrows the ground state's gap by 0.15 eV. Unless it is said below, a deep level stays put while those edges move, so its depth changes by that edge's shift.", "At the level (+1/0) the electron is localised on a single W (one with 6 O neighbours). Its energy is taken from the orbital that it fills, in the distorted cell with that orbital empty, since r²SCAN would spread it out, and moves with the conduction-band bottom from r²SCAN to HSE06. It isn't known whether the defect can turn negative, since no starting structure put a second electron into the first one's distortion.", "At a charge of +1, it has 7 O at 2.07 to 2.50 Å, where Lu had 7 O at 2.18 to 2.55 Å. At a charge of 0 the defect has the localised electron. 70% of its orbital is on one W, with 8% on one O nearby. The W's 6 bonds to O, of 1.83 to 2.05 Å, lengthen by between 0.00 and 0.11 Å.", "At a charge of 0 the defect can capture a hole from the valence-band top, which frees 3.88 eV. The atoms then move, by 2.1 amu^½ Å in mass-weighted distance, and give 0.88 eV to phonons, so the emission peaks at 3.00 eV. Of that relaxation, 0.32 eV is the correction for the cell's size, mostly for the ions' polarisation beyond it. The motion and its forces are only those within the cell. By the forces that set off that motion, the phonons' mean energy is 76 meV, and so the Huang–Rhys factor is 12. That makes the band 0.61 eV wide at half its height in the cold, and 0.64 eV at 300 K. The two states' parabolas cross 2.6 eV up, which is the classical barrier to capture without light. Any error in HSE06's gap passes into these energies. Stiff modes rule the phonons' mean energy, so the Huang–Rhys factor is a lower bound. This isn't the light of a transition within Zr's own d or f shells, which wasn't calculated. The hole is taken from its band's edge, though by this method it first traps itself in this crystal, by 0.93 eV, which would lower the zero-phonon line by as much. In our tests in GaN, this method's emission peaks were 0.15 to 0.9 eV too low.", "Where Zr has a partly filled d or f shell, its levels are less sure, since r²SCAN misplaces such a shell. At a charge of −1 the extra electrons spread widely from each of the search's usual starting structures that settled in PBEsol, whose conduction band lies too low. So four distorted starting structures were relaxed again at a k-point where that band lies 0.05 eV higher. None gave a settled structure with those electrons localised in the gap. A DX centre isn't ruled out.", "By this method an electron also traps itself in the perfect crystal, by 0.68 eV, so no more than the rest of its depth binds it to the defect.", "O₂ is taken as no richer than at 1000 K and 1 bar, and all else is at 0 K. With the Fermi level less than 3.37 eV above the valence-band top its energy is below zero, so it would form until it had pushed the Fermi level back.", "The remaining notes are on the crystal's structure and ground state.", "The crystal lies 25 meV per atom above another structure of this formula, a measured one (COD 7712111) in space group P2/c.", "The ground state's band edges weren't searched for again with spin–orbit coupling, so its gap with that may be too wide."], "on_the_method": {"known_error": "Twenty donors' levels were 0.15 eV from measured ones on average, but the seven deeper than 0.1 eV were 0.4 off and the worst 1.4; formation energies were 0.5 eV off for Schottky and Frenkel pairs, nearly all in halides, and a like calculation of neutral oxygen vacancies was 0.8 eV off."}}, "run_times": {"this_property": ["Our DFT code, r²SCAN single point (36 atoms, 24 k-points): 34 s on 4 vCPUs (AMD EPYC).", "Our DFT code, HSE06 single point with band energies (36 atoms, 18 k-points, bands at 3 k-points): 5.7 min on 16 vCPUs (AMD EPYC).", "Our DFT code, r²SCAN single point with band energies (36 atoms, 54 k-points, bands at 4 k-points): 16 s on 16 vCPUs (AMD EPYC).", "Our DFT code, r²SCAN DFPT Γ-point phonons, permittivity and Born charges with their ground state (36 atoms, 24 k-points, further k-points of its own for the field's response): 3.0 min on 16 vCPUs (AMD EPYC).", "pydefect, finite-size charge corrections, 19 runs: 1 to 4 s each on 4 vCPUs (AMD EPYC), summing to 44 s.", "Its runs, timed or not, include those on the perfect crystal, and any on an element, but not those behind its hull of competing phases."]}}